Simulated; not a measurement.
{"formula": "C34H30N2NiO12", "space_group": "P-1", "property": "relaxed structure and formation energy", "method": {"name": "r²SCAN+rVV10", "program": "dft", "known_error": "On molecular and organic crystals with hydrogen in our tests, none with a Hubbard U, it put 14 formation energies 0.1 eV per atom below their measured enthalpies, and made volumes 5% too small, on average. Its competing phases and elements may have used any of our builds. Put on one zero, their energies agreed within 0.13 meV per atom in nine of ten, but about one magnetic run in fifty ended in another state."}, "notes": ["The hull is built from a list of measured and predicted phases of these elements, in the same method. Most of those were relaxed by a learned potential and then loosely by DFT, which in a few left the potential's cell as it was.", "In our tests the cohesive energies of 22 transition metals missed by 0.4 eV per atom on average, and a compound carries its elements' errors in proportion.", "The formation energy leaves out zero-point energy, which matters with so much hydrogen.", "An organic compound can lie far above the hull and still keep, since its bonds change only over high barriers.", "The groups are judged by their atoms' distances, and leave out bonds to metals.", "A label such as H1 counts that element's sites, in the structure's order.", "The formation energy is relative to N₂ molecules, H₂ molecules, ferromagnetic fcc Ni, graphite and O₂ molecules.", "Our list of phases has no other structure of this formula, so none was compared.", "Without a U, the gap in r²SCAN+rVV10 of a compound with moments on an open d shell can be several times too narrow.", "r²SCAN+rVV10 can choose the wrong magnetic order, or give one to a crystal that really has none."], "caution": "Some of these results are doubtful; see the notes after them.", "structure": {"cell": {"a": 9.23, "b": 9.625, "c": 10.187, "alpha": 70.32, "beta": 63.76, "gamma": 89.06}, "sites": [["N", "2i", 0.1467, 0.1342, 0.0302], ["H", "2i", -0.0181, 0.8866, 0.3352], ["H", "2i", 0.012, 0.3069, 0.0173], ["H", "2i", 0.0507, -0.0086, 0.5913], ["H", "2i", 0.2102, 0.8444, 0.919], ["H", "2i", 0.2117, 0.9301, 0.7568], ["H", "2i", 0.2018, 0.4837, 0.0178], ["H", "2i", 0.1728, 0.8938, 0.3857], ["H", "2i", 0.2611, 0.54, 0.2635], ["H", "2i", 0.2713, 0.4196, 0.6965], ["H", "2i", 0.3012, 0.2651, 0.3387], ["H", "2i", 0.2922, -0.0268, 0.0555], ["H", "2i", 0.412, 0.6287, 0.9513], ["H", "2i", 0.4516, 0.8435, 0.6681], ["H", "2i", 0.4889, 0.6967, 0.3025], ["H", "2i", 0.5049, 0.8648, 0.9404], ["Ni", "1a", 0, 0, 0], ["C", "2i", 0.0222, 0.5982, 0.3531], ["C", "2i", 0.0645, 0.7125, 0.1936], ["C", "2i", 0.1282, 0.4219, 0.5129], ["C", "2i", 0.1224, 0.2739, 0.0232], ["C", "2i", 0.1455, 0.5196, 0.3683], ["C", "2i", 0.2298, 0.3731, 0.0217], ["C", "2i", 0.2701, 0.3507, 0.517], ["C", "2i", 0.2783, 0.0879, 0.0447], ["C", "2i", 0.3063, 0.8419, 0.491], ["C", "2i", 0.3302, 0.3597, 0.6185], ["C", "2i", 0.3507, 0.2771, 0.4136], ["C", "2i", 0.3718, 0.3275, 0.0294], ["C", "2i", 0.3913, 0.1788, 0.0463], ["C", "2i", 0.4539, 0.7767, 0.486], ["C", "2i", 0.4652, 0.2955, 0.6186], ["C", "2i", 0.4878, 0.215, 0.4111], ["C", "2i", 0.5045, 0.5746, 0.9784], ["O", "2i", 0.007, 0.1731, 0.8109], ["O", "2i", 0.0024, 0.9203, 0.4071], ["O", "2i", 0.1711, 0.6926, 0.0745], ["O", "2i", 0.2118, 0.945, 0.847], ["O", "2i", 0.2118, 0.878, 0.6011], ["O", "2i", 0.2825, 0.8579, 0.3692]], "relaxed_in": "r²SCAN+rVV10", "before_relaxation": {"source": "a measured one from the Crystallography Open Database", "space_group": "P-1", "cell": {"a": 9.359, "b": 9.74, "c": 10.544, "alpha": 68.78, "beta": 64.02, "gamma": 88.87}, "sites": [["N", "2i", 0.1563, 0.1433, 0.013], ["H", "2i", 0.0261, 0.9044, 0.3258], ["H", "2i", 0.032, 0.3052, 0.0257], ["H", "2i", 0.0456, 0.0006, 0.6037], ["H", "2i", 0.1994, 0.8511, 0.9077], ["H", "2i", 0.2032, 0.9235, 0.7794], ["H", "2i", 0.2076, 0.4625, 0.0254], ["H", "2i", 0.2103, 0.8783, 0.3631], ["H", "2i", 0.2371, 0.536, 0.2839], ["H", "2i", 0.2785, 0.4033, 0.6763], ["H", "2i", 0.3045, 0.2727, 0.3502], ["H", "2i", 0.3171, 0.0109, 0.0083], ["H", "2i", 0.4144, 0.6135, 0.9775], ["H", "2i", 0.4662, 0.8261, 0.6602], ["H", "2i", 0.4961, 0.7008, 0.3272], ["H", "2i", 0.4998, 0.8393, 0.9891], ["Ni", "1a", 0, 0, 0], ["C", "2i", 0.0212, 0.6015, 0.3563], ["C", "2i", 0.0617, 0.7151, 0.1978], ["C", "2i", 0.1244, 0.4197, 0.5131], ["C", "2i", 0.1289, 0.2758, 0.0205], ["C", "2i", 0.1412, 0.5214, 0.3717], ["C", "2i", 0.2339, 0.3712, 0.0209], ["C", "2i", 0.2681, 0.3486, 0.5141], ["C", "2i", 0.2946, 0.1036, 0.0108], ["C", "2i", 0.3121, 0.8398, 0.4998], ["C", "2i", 0.329, 0.3562, 0.6095], ["C", "2i", 0.3452, 0.279, 0.4144], ["C", "2i", 0.3788, 0.3324, 0.0145], ["C", "2i", 0.406, 0.194, 0.0119], ["C", "2i", 0.4588, 0.7747, 0.4941], ["C", "2i", 0.4645, 0.2945, 0.6071], ["C", "2i", 0.482, 0.2187, 0.4087], ["C", "2i", 0.4997, 0.5711, 0.9899], ["O", "2i", 0.001, 0.1671, 0.8111], ["O", "2i", 0.0262, 0.9437, 0.3858], ["O", "2i", 0.1569, 0.6881, 0.0852], ["O", "2i", 0.2026, 0.9412, 0.8529], ["O", "2i", 0.2231, 0.8782, 0.6007], ["O", "2i", 0.2891, 0.8562, 0.3823]]}}, "values": {"formation_energy_eV_per_atom": -0.36, "energy_above_hull_meV_per_atom": 165, "cohesive_energy_eV_per_atom": 5.18, "band_gap_eV": 2.02, "gap_is_direct": false, "least_direct_gap_eV": 2.04, "density_g_per_cm3": 1.58, "volume_Å3_per_atom": 9.56, "magnetic_order": "ferromagnetic", "kind_of_order_is_decided_in_this_method": false, "net_moment_μB_per_formula_unit": 2.0, "covalent_groups_of_non_metals_per_formula_unit": {"C12H10N2": 1, "H2O": 4, "C22H12O8": 1}, "dimensions_of_bonding": 2, "is_polar": false, "nearest_neighbours_Å": {"H–O": 0.98, "H–C": 1.08, "C–O": 1.24, "N–C": 1.34, "C–C": 1.35, "Ni–O": 2.05}, "neighbours": {"N": "2 C at 1.34 Å (118° apart) and 1 Ni at 2.07 Å", "H1, H4 and H7": "1 O at 0.98 to 1.03 Å, facing 1 O at 1.52 to 1.73 Å (O–H···O 165 to 169°)", "H2, H6, H8, H9, H10, H11, H12, H13, H14 and H15": "1 C at 1.08 Å", "H3 and H5": "1 O at 0.98 Å, facing 1 O at 1.82 to 1.85 Å (O–H···O 154 to 173°)", "Ni": "4 O (2 at 2.05 and 2 at 2.09 Å) and 2 N at 2.07 Å [NiO₄N₂ octahedron]", "C1, C3, C7, C12 and C14": "3 C at 1.39 to 1.50 Å", "C2 and C9": "2 O at 1.24 to 1.31 Å (122 to 124° apart) and 1 C at 1.48 to 1.50 Å", "C4 and C8": "1 H at 1.08 Å, 1 N at 1.34 Å and 1 C at 1.38 Å (N–C–C 123°)", "C5, C6, C10, C11, C13, C15, C16 and C17": "1 H at 1.08 Å and 2 C at 1.35 to 1.45 Å (C–C–C 119 to 125°)", "O1": "1 C at 1.27 Å and 1 Ni at 2.05 Å (C–O–Ni 130°)", "O2": "2 H at 0.98 Å (105° apart)", "O3 and O5": "1 C at 1.24 to 1.25 Å", "O4": "2 H at 0.98 and 0.99 Å (106° apart) and 1 Ni at 2.09 Å", "O6": "1 H at 1.03 Å and 1 C at 1.31 Å"}, "lowest_mixture_of_other_formulas": [{"formula": "C", "share_of_atoms": 0.43}, {"formula": "H2O", "space_group": "R-3", "share_of_atoms": 0.38, "formation_energy_eV_per_atom": -1.067, "structure_is_from": "the Materials Project"}, {"formula": "NH3·H2O", "space_group": "Pbca", "share_of_atoms": 0.177, "formation_energy_eV_per_atom": -0.675}, {"formula": "Ni", "share_of_atoms": 0.013}], "energy_above_that_mixture_meV_per_atom": 165}, "measured": ["Measured at 298 K: a = 9.359 Å, b = 9.740 Å, c = 10.544 Å, α = 68.78°, β = 64.02° and γ = 88.87° (Mu and Huang, CrystEngComm, 2016; COD 7223624). The relaxed volume is 5.0% smaller. In the measured cell, the relaxed fractional coordinates put the farthest atom 0.46 Å from its measured place."], "notes_on_the_results": {"notes": ["DFT reaches this structure both by itself and after a learned potential has taken the relaxation's first steps. No distortion of lower symmetry was looked for, except any that an order of spins or orbitals brings, so the crystal may be unstable against one.", "Another state ties with parallel spins, which are shown by convention.", "The strongest bonds, judged by their lengths, form layers and separate H₂O groups, and the shortest contact between those is H–O at 1.52 Å. Between atoms other than H it is O–O at 2.53 Å.", "The magnetic order is undecided, since the lowest states are too close to rank with confidence. The spins lie 9.2 Å or more apart and hardly couple, so they would be paramagnetic at all but the lowest temperatures.", "The band gap is indirect, from the zone-boundary point k = (0.5, 0.5, 0.5) to the zone-boundary point k = (0.5, 0, 0). Both edges of the gap belong to the majority spin. The least direct gap within one spin lies at the zone-boundary point k = (0.5, 0, 0). Here k is in the reciprocal axes of the conventional cell."]}, "run_times": {"relaxation_and_ground_state": ["The learned potential PET-OMat, first guess at the structure, which DFT may not use (79 atoms): 53 s on 4 vCPUs (AMD EPYC).", "r²SCAN+rVV10 single point, 18 runs: from 8 s (79 atoms, 8 k-points, light settings) to 62 s (79 atoms, 4×4×4 k-mesh, spin-polarised) on 16 vCPUs (AMD EPYC), summing to 6.1 min.", "r²SCAN+rVV10 relaxation, 5 runs (spin-polarised): from 29 s (79 atoms, 18 k-points, 2 steps) to 1.8 min (158 atoms, 32 k-points, 2 steps) on 16 vCPUs (AMD EPYC), summing to 6.1 min.", "r²SCAN+rVV10 single point with band energies, 2 runs (79 atoms, 4×4×4 k-mesh, spin-polarised): 86 s (bands at 53 k-points) and 1.8 min (bands at 68 k-points) on 16 vCPUs (AMD EPYC).", "Together these used 4.2 vCPU-hours."]}}